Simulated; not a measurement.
{"formula": "ReB2", "space_group": "P6_3/mmc", "property": "sound speeds, the Debye temperature, and rough estimates of the thermal conductivity", "method": {"name": "Christoffel's equation for sound, starting from the crystal as relaxed in r²SCAN", "program": "dft", "run_in": "r²SCAN", "by_quantity": ["Debye temperature, longitudinal speed of sound, transverse speed of sound: r²SCAN, from the elastic constants"], "in_general": "The elastic constants, from strained cells in the ground state's own method, give the speeds and the Debye temperature. Cahill's model gives the conductivity of a glass, and Slack's formula a rough one for the crystal, with no scattering calculated and the anharmonicity guessed from Poisson's ratio. In our test on 51 measured crystals, with r²SCAN's elastic constants, Slack's was typically off by a factor of 2.6, either way. The ground state's own program gives the stresses. Our own scripts fit the elastic constants to them, and apply the published formulas."}, "structure": {"cell": {"a": 2.903, "c": 7.461}, "sites": [["Re", "2c", "1/3", "2/3", 0.25], ["B", "4f", "1/3", "2/3", 0.5481]], "relaxed_in": "r²SCAN", "starting_structure": "a measured one from the Crystallography Open Database"}, "values": {"longitudinal_sound_speed_of_a_polycrystal_in_km/s": 7.66, "shear_sound_speed_of_a_polycrystal_in_km/s": 4.79, "Debye_mean_of_the_sound_speeds_in_km/s": 5.25, "highest_sound_speed_in_any_direction_in_km/s": 9.22, "lowest_sound_speed_in_any_direction_in_km/s": 4.5, "acoustic_impedance_of_a_polycrystal_in_MRayl": 97.1, "Debye_temperature_from_the_elastic_constants_in_K": 749, "least_lattice_thermal_conductivity_at_300_K_by_Cahill's_model_in_W/(m_K)": 1.61, "lattice_thermal_conductivity_at_300_K_by_Slack's_formula_in_W/(m_K)": null}, "notes_on_the_results": {"notes": ["Sound, from the elastic constants by the DFT code's r²SCAN: in a polycrystal 7.66 km/s lengthwise and 4.79 in shear, from a bulk modulus of 354 GPa, a shear modulus of 291 GPa and a density of 12.68 g/cm³. Its acoustic impedance is 97.1 MRayl.", "The three waves' speeds in km/s are 7.29, 4.68 and 4.50 along a; 9.22, 4.68 and 4.68 along c. Over all directions they range from 4.50 to 9.22.", "Debye temperature: 749 K, from a mean speed of 5.25 km/s, which is over the single crystal's directions and weights the slowest waves most.", "Cahill's model gives 1.61 W/(m K) at 300 K for the conductivity that its lattice would have as a glass, which is roughly the least that it could have.", "In r²SCAN it is a metal, whose electrons carry and scatter heat, so Slack's estimate is left out."]}, "run_times": {"this_calculation": ["r²SCAN relaxation in a fixed cell for the elastic constants, 4 runs (6 atoms, 4,761 k-points): from 5 s (3 steps) to 55 s (4 steps) on 16 vCPUs, summing to 1.9 min."]}}